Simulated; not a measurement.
{"material": "Ge/Si₀.₅₉₃₇₅Ge₀.₃₄₃₇₅Sn₀.₀₆₂₅ on Ge(001)", "family": "junctions of silicon, germanium and tin", "design": {"substrate": "Ge", "face": "001", "first": "Ge", "second": "Si0.59375Ge0.34375Sn0.0625"}, "junction": "Ge/Si₀.₅₉₃₇₅Ge₀.₃₄₃₇₅Sn₀.₀₆₂₅ on Ge(001)", "substrate": "Ge", "face": "001", "method": "VASP. Each layer is strained to the substrate's lattice and relaxed in r²SCAN+rVV10. Its band edges are HSE06's, plus the shift that spin–orbit coupling gives the valence edge in r²SCAN. A superlattice of the two, relaxed in r²SCAN, lines them up. An alloy's conduction edge is the centre of its lowest unfolded valley. Its valence edge comes from the centre of its cell's three top levels, split again by the standard three-band formula, with its parents' calculated splitting under this strain and the cell's own strength of spin–orbit coupling.", "check_against_measurements": {"summary": "Against 19 measured junctions on (001), the barrier for holes missed by 0.10 eV on average, which passed narrowly. Most were measured by only one laboratory each, 17 have pure silicon as one side, and only three differ in tin, by up to 10%. The four barriers for electrons all join silicon to alloys with at most 35% germanium, so those in germanium-rich or tin alloys are unchecked, as are junctions of germanium with its tin alloys, the (110) face and the gaps.", "properties": {"barrier for holes": {"bar": "met", "least_change_taken_as_resolved": "0.2 eV"}, "barrier for electrons": {"bar": "missed, with only four measured junctions against the six needed, though those were 0.05 eV off on average", "least_change_taken_as_resolved": "0.2 eV"}}}, "limits": "The atoms are at rest and the interfaces abrupt. Each layer is taken as coherent and uniform, whether or not it could be grown so. This method's gaps are mostly too small, by up to about 0.3 eV in cubic III–V compounds, 0.5 in cubic II–VI ones and 0.9 in ZnO, so it can close a narrow gap that is really open. Against the centre of the top levels in cells of 256 atoms, in r²SCAN without spin–orbit coupling, an alloy's valence edge was mostly within 0.04 eV, but up to 0.12 too low in alloys of very unlike anions, whose highest, partly localised level lay up to 0.18 above it. The small cell also mixes the valleys, so the conduction edge can lie 0.3 eV above the cell's lowest level, and is then uncertain by about 0.1.", "definition": "A barrier is the step in energy that a carrier meets in passing from the first layer into the second, as the mean of the superlattice's two interfaces. For electrons it is the second layer's conduction edge less the first's, and for holes the first layer's valence edge less the second's.", "barriers_eV": {"HSE06": {"electrons": -0.342, "holes": 0.271}, "HSE06 with spin–orbit coupling": {"electrons": -0.342, "holes": 0.34}}, "alignment_as_calculated": "of type II, with electrons in the second layer and holes in the first, whose edges lie 0.37 eV apart", "first_layer": {"material": "Ge", "cell": "four atoms", "unstrained_a_by_Vegards_law_A": 5.65, "mean_strain_in_plane_percent": 0.0, "strain_along_growth_axis_percent": 0.0, "mean_tensile_stress_in_plane_GPa": -0.0, "mean_bond_lengths_A": {"Ge–Ge": 2.447}, "band_gap_eV": {"HSE06": 0.812, "HSE06 with spin–orbit coupling": 0.716}, "HSE06_valleys_above_conduction_edge_eV": {"L": [-0.0, -0.0, 0.0, 0.0], "Γ": [0.09], "Δ": [0.24, 0.24, 0.24], "X": [0.44, 0.44, 0.44]}, "r2SCAN_splitting_of_top_two_valence_bands_eV": 0.0, "structure_before_relaxing": {"cell_A": [[3.995, 0.0, 0.0], [0.0, 3.995, 0.0], [0.0, 0.0, 5.65]], "symbols": ["Ge", "Ge", "Ge", "Ge"], "positions_A": [[0.0, 0.0, 0.706], [1.998, 0.0, 2.119], [1.998, 1.998, 3.531], [0.0, 1.998, 4.944]]}, "structure_after_relaxing": {"cell_A": [[3.995, 0.0, 0.0], [0.0, 3.995, 0.0], [0.0, 0.0, 5.65]], "symbols": ["Ge", "Ge", "Ge", "Ge"], "positions_A": [[0.0, 0.0, 0.706], [1.998, 0.0, 2.119], [1.998, 1.998, 3.531], [0.0, 1.998, 4.944]]}}, "second_layer": {"material": "Si0.59375Ge0.34375Sn0.0625", "cell": "one special quasirandom structure of 32 atoms", "unstrained_a_by_Vegards_law_A": 5.576, "mean_strain_in_plane_percent": 1.33, "strain_along_growth_axis_percent": -1.26, "mean_tensile_stress_in_plane_GPa": 2.2, "mean_bond_lengths_A": {"Ge–Ge": 2.465, "Ge–Sn": 2.586, "Si–Ge": 2.417, "Si–Si": 2.378, "Si–Sn": 2.552}, "band_gap_eV": {"HSE06": 0.741, "HSE06 with spin–orbit coupling": 0.714}, "HSE06_valleys_above_conduction_edge_eV": {"Δ": [0.29, 0.28, 0.0], "X": [0.38, 0.36, 0.12], "L": [0.56, 0.57, 0.53, 0.57], "Γ": [1.46]}, "splitting_of_top_two_valence_bands_from_its_parents_under_this_strain_eV": 0.138, "small_cells_own_highest_level_above_the_valence_edge_eV": -0.027, "structure_before_relaxing": {"cell_A": [[7.99, 0.0, 0.0], [0.0, 7.99, 0.0], [0.0, 0.0, 11.015]], "symbols": ["Si", "Si", "Ge", "Ge", "Sn", "Si", "Ge", "Sn", "Si", "Ge", "Si", "Si", "Si", "Ge", "Ge", "Si", "Ge", "Si", "Si", "Si", "Ge", "Si", "Ge", "Si", "Si", "Si", "Si", "Si", "Ge", "Ge", "Si", "Si"], "positions_A": [[0.0, 0.0, 0.688], [1.998, 0.0, 2.065], [1.998, 1.998, 3.442], [0.0, 1.998, 4.819], [0.0, 0.0, 6.196], [1.998, 0.0, 7.573], [1.998, 1.998, 8.949], [0.0, 1.998, 10.326], [0.0, 3.995, 0.688], [1.998, 3.995, 2.065], [1.998, 5.993, 3.442], [0.0, 5.993, 4.819], [0.0, 3.995, 6.196], [1.998, 3.995, 7.573], [1.998, 5.993, 8.949], [0.0, 5.993, 10.326], [3.995, 0.0, 0.688], [5.993, 0.0, 2.065], [5.993, 1.998, 3.442], [3.995, 1.998, 4.819], [3.995, 0.0, 6.196], [5.993, 0.0, 7.573], [5.993, 1.998, 8.949], [3.995, 1.998, 10.326], [3.995, 3.995, 0.688], [5.993, 3.995, 2.065], [5.993, 5.993, 3.442], [3.995, 5.993, 4.819], [3.995, 3.995, 6.196], [5.993, 3.995, 7.573], [5.993, 5.993, 8.949], [3.995, 5.993, 10.326]]}, "structure_after_relaxing": {"cell_A": [[7.99, 0.0, 0.0], [0.0, 7.99, 0.0], [0.0, 0.0, 11.012]], "symbols": ["Si", "Si", "Ge", "Ge", "Sn", "Si", "Ge", "Sn", "Si", "Ge", "Si", "Si", "Si", "Ge", "Ge", "Si", "Ge", "Si", "Si", "Si", "Ge", "Si", "Ge", "Si", "Si", "Si", "Si", "Si", "Ge", "Ge", "Si", "Si"], "positions_A": [[-0.009, -0.125, 0.809], [1.988, -0.056, 2.089], [2.025, 1.988, 3.403], [-0.037, 2.1, 4.742], [-0.009, -0.03, 6.219], [2.117, -0.018, 7.626], [2.124, 1.999, 8.907], [-0.001, 1.982, 10.379], [-0.035, 4.115, 0.768], [2.032, 4.047, 2.035], [2.022, 5.995, 3.449], [-0.004, 5.891, 4.712], [-0.008, 4.03, 6.151], [1.993, 4.022, 7.516], [2.014, 6.0, 9.011], [-0.035, 6.004, 10.365], [4.003, -0.014, 0.707], [6.001, -0.025, 2.114], [5.962, 2.014, 3.383], [4.028, 1.987, 4.781], [4.009, -0.031, 6.162], [5.877, -0.048, 7.653], [5.872, 1.994, 8.901], [4.002, 2.034, 10.371], [4.029, 4.007, 0.673], [5.957, 4.018, 2.064], [5.965, 5.973, 3.429], [3.999, 5.999, 4.758], [4.004, 4.019, 6.107], [5.999, 4.051, 7.544], [5.974, 6.004, 9.005], [4.028, 5.957, 10.354]]}}, "superlattice_before_relaxing": {"cell_A": [[7.99, 0.0, 0.0], [0.0, 7.99, 0.0], [0.0, 0.0, 33.468]], "symbols": ["Ge", "Ge", "Ge", "Ge", "Ge", "Ge", "Ge", "Ge", "Ge", "Ge", "Ge", "Ge", "Ge", "Ge", "Ge", "Ge", "Ge", "Ge", "Ge", "Ge", "Ge", "Ge", "Ge", "Ge", "Ge", "Ge", "Ge", "Ge", "Ge", "Ge", "Ge", "Ge", "Ge", "Ge", "Ge", "Ge", "Ge", "Ge", "Ge", "Ge", "Ge", "Ge", "Ge", "Ge", "Ge", "Ge", "Ge", "Ge", "Si", "Si", "Ge", "Ge", "Sn", "Si", "Ge", "Sn", "Si", "Ge", "Si", "Si", "Si", "Ge", "Ge", "Si", "Ge", "Si", "Si", "Si", "Ge", "Si", "Ge", "Si", "Si", "Si", "Si", "Si", "Ge", "Ge", "Si", "Si", "Si", "Si", "Ge", "Ge", "Si", "Ge", "Si", "Si", "Ge", "Si", "Si", "Si", "Si", "Si", "Si", "Si"], "positions_A": [[7.99, 7.99, 0.706], [1.998, 7.99, 2.119], [1.998, 1.998, 3.531], [7.99, 1.998, 4.944], [7.99, 7.99, 6.356], [1.998, 7.99, 7.769], [1.998, 1.998, 9.181], [7.99, 1.998, 10.594], [7.99, 7.99, 12.006], [1.998, 7.99, 13.419], [1.998, 1.998, 14.831], [7.99, 1.998, 16.244], [7.99, 3.995, 0.706], [1.998, 3.995, 2.119], [1.998, 5.993, 3.531], [7.99, 5.993, 4.944], [7.99, 3.995, 6.356], [1.998, 3.995, 7.769], [1.998, 5.993, 9.181], [7.99, 5.993, 10.594], [7.99, 3.995, 12.006], [1.998, 3.995, 13.419], [1.998, 5.993, 14.831], [7.99, 5.993, 16.244], [3.995, 7.99, 0.706], [5.993, 7.99, 2.119], [5.993, 1.998, 3.531], [3.995, 1.998, 4.944], [3.995, 7.99, 6.356], [5.993, 7.99, 7.769], [5.993, 1.998, 9.181], [3.995, 1.998, 10.594], [3.995, 7.99, 12.006], [5.993, 7.99, 13.419], [5.993, 1.998, 14.831], [3.995, 1.998, 16.244], [3.995, 3.995, 0.706], [5.993, 3.995, 2.119], [5.993, 5.993, 3.531], [3.995, 5.993, 4.944], [3.995, 3.995, 6.356], [5.993, 3.995, 7.769], [5.993, 5.993, 9.181], [3.995, 5.993, 10.594], [3.995, 3.995, 12.006], [5.993, 3.995, 13.419], [5.993, 5.993, 14.831], [3.995, 5.993, 16.244], [7.982, 7.865, 17.759], [1.988, 7.934, 19.039], [2.025, 1.988, 20.353], [7.954, 2.1, 21.692], [7.982, 7.96, 23.169], [2.117, 7.973, 24.576], [2.124, 1.999, 25.857], [7.989, 1.982, 27.329], [7.955, 4.115, 17.718], [2.032, 4.047, 18.985], [2.022, 5.995, 20.399], [7.986, 5.891, 21.662], [7.983, 4.03, 23.101], [1.993, 4.022, 24.466], [2.014, 6.0, 25.961], [7.955, 6.004, 27.315], [4.003, 7.977, 17.657], [6.001, 7.966, 19.064], [5.962, 2.014, 20.333], [4.028, 1.987, 21.731], [4.009, 7.959, 23.112], [5.877, 7.943, 24.603], [5.872, 1.994, 25.851], [4.002, 2.034, 27.321], [4.029, 4.007, 17.623], [5.957, 4.018, 19.014], [5.965, 5.973, 20.379], [3.999, 5.999, 21.708], [4.004, 4.019, 23.057], [5.999, 4.051, 24.494], [5.974, 6.004, 25.955], [4.028, 5.957, 27.304], [7.982, 7.865, 28.771], [1.988, 7.934, 30.051], [2.025, 1.988, 31.364], [7.954, 2.1, 32.703], [7.955, 4.115, 28.73], [2.032, 4.047, 29.997], [2.022, 5.995, 31.41], [7.986, 5.891, 32.674], [4.003, 7.977, 28.668], [6.001, 7.966, 30.076], [5.962, 2.014, 31.345], [4.028, 1.987, 32.742], [4.029, 4.007, 28.635], [5.957, 4.018, 30.026], [5.965, 5.973, 31.39], [3.999, 5.999, 32.72]]}, "superlattice_after_relaxing": {"cell_A": [[7.99, 0.0, 0.0], [0.0, 7.99, 0.0], [0.0, 0.0, 33.468]], "symbols": ["Ge", "Ge", "Ge", "Ge", "Ge", "Ge", "Ge", "Ge", "Ge", "Ge", "Ge", "Ge", "Ge", "Ge", "Ge", "Ge", "Ge", "Ge", "Ge", "Ge", "Ge", "Ge", "Ge", "Ge", "Ge", "Ge", "Ge", "Ge", "Ge", "Ge", "Ge", "Ge", "Ge", "Ge", "Ge", "Ge", "Ge", "Ge", "Ge", "Ge", "Ge", "Ge", "Ge", "Ge", "Ge", "Ge", "Ge", "Ge", "Si", "Si", "Ge", "Ge", "Sn", "Si", "Ge", "Sn", "Si", "Ge", "Si", "Si", "Si", "Ge", "Ge", "Si", "Ge", "Si", "Si", "Si", "Ge", "Si", "Ge", "Si", "Si", "Si", "Si", "Si", "Ge", "Ge", "Si", "Si", "Si", "Si", "Ge", "Ge", "Si", "Ge", "Si", "Si", "Ge", "Si", "Si", "Si", "Si", "Si", "Si", "Si"], "positions_A": [[7.978, 7.961, 0.662], [2.0, 7.993, 2.067], [1.992, 1.998, 3.491], [7.99, 1.999, 4.919], [7.99, 7.989, 6.338], [1.997, 7.991, 7.761], [1.997, 1.998, 9.181], [7.991, 1.996, 10.599], [7.994, 7.99, 12.019], [1.991, 7.988, 13.454], [1.989, 1.996, 14.876], [7.985, 1.99, 16.312], [7.986, 4.028, 0.659], [2.002, 3.995, 2.069], [2.004, 5.994, 3.49], [7.993, 5.992, 4.912], [7.99, 3.997, 6.339], [1.997, 3.994, 7.761], [1.998, 5.992, 9.181], [7.99, 5.992, 10.6], [7.99, 3.992, 12.019], [1.988, 3.992, 13.451], [1.986, 5.989, 14.875], [7.978, 5.994, 16.311], [4.006, 8.0, 0.647], [5.989, 7.986, 2.089], [5.995, 2.001, 3.496], [3.993, 1.999, 4.912], [3.992, 7.994, 6.339], [5.99, 7.99, 7.76], [5.99, 1.997, 9.183], [3.992, 1.997, 10.607], [3.99, 7.989, 12.029], [5.997, 7.991, 13.435], [6.0, 1.988, 14.864], [4.0, 2.007, 16.28], [3.999, 3.987, 0.638], [5.987, 4.002, 2.078], [5.983, 5.991, 3.507], [3.99, 5.993, 4.926], [3.992, 3.993, 6.34], [5.991, 3.995, 7.76], [5.989, 5.993, 9.183], [3.992, 5.99, 10.608], [3.993, 3.993, 12.034], [6.0, 3.99, 13.446], [6.004, 5.997, 14.852], [4.006, 5.976, 16.262], [7.985, 7.988, 17.693], [1.966, 7.962, 19.029], [2.03, 1.987, 20.37], [7.952, 2.101, 21.701], [7.982, 7.957, 23.176], [2.124, 7.968, 24.579], [2.13, 2.003, 25.86], [7.991, 1.982, 27.336], [7.96, 3.99, 17.669], [2.021, 4.017, 18.968], [1.996, 5.994, 20.36], [7.987, 5.889, 21.661], [7.983, 4.032, 23.104], [1.998, 4.027, 24.462], [2.018, 5.997, 25.97], [7.955, 6.005, 27.321], [3.999, 7.977, 17.696], [6.023, 7.987, 19.047], [5.96, 2.013, 20.341], [4.031, 1.984, 21.74], [4.012, 7.947, 23.102], [5.872, 7.938, 24.609], [5.868, 1.998, 25.855], [4.004, 2.044, 27.337], [4.027, 4.0, 17.624], [5.97, 3.992, 18.991], [5.995, 5.971, 20.34], [4.0, 6.0, 21.658], [4.007, 4.031, 23.041], [5.997, 4.058, 24.493], [5.972, 6.002, 25.965], [4.03, 5.95, 27.32], [7.982, 7.861, 28.781], [1.998, 7.931, 30.052], [2.016, 1.974, 31.369], [7.959, 1.998, 32.741], [7.955, 4.12, 28.739], [2.012, 4.058, 30.033], [2.02, 6.018, 31.448], [7.984, 5.996, 32.729], [4.005, 7.976, 28.666], [5.993, 7.964, 30.081], [5.974, 2.001, 31.359], [4.024, 1.994, 32.724], [4.03, 4.012, 28.678], [5.978, 4.025, 30.062], [5.969, 5.992, 31.426], [4.0, 5.998, 32.765]]}, "run_times": ["r²SCAN+rVV10 relaxation of a strained layer in VASP, 2 runs (4 to 32 atoms): 76 to 1,557 s each on 16 vCPUs (AMD EPYC, Intel Xeon).", "r²SCAN and HSE06 levels of a strained layer in VASP, 2 runs (4 to 32 atoms): 237 to 1,933 s each on 16 vCPUs (AMD EPYC, Intel Xeon).", "r²SCAN levels of a strained layer, without and with spin–orbit coupling, in VASP, 2 runs (4 to 32 atoms): 44 to 454 s each on 16 vCPUs (AMD EPYC, Intel Xeon).", "r²SCAN relaxation of the superlattice in VASP (96 atoms): 1,339 s on 60 vCPUs (AMD EPYC)."]}